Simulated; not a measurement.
{"formula": "RbNaZnTe2", "space_group": "C2/c", "property": "relaxed structure and formation energy", "method": {"name": "r²SCAN+rVV10", "program": "dft"}, "notes": ["A learned potential took the relaxation's first steps, and DFT finished it. No distortion of lower symmetry was looked for, except any that an order of spins or orbitals brings, so the crystal may be unstable against one.", "The values with spin–orbit coupling rest on a further run, with no atom moved. All the others leave it out.", "The hull is built from a list of measured and predicted phases of these elements, in the same method. Most of those were relaxed by a learned potential and then loosely by DFT, which in a few left the potential's cell as it was.", "The formation energy is relative to bcc Rb, bcc Na, hcp Zn and trigonal Te.", "Our list of phases has no other structure of this formula, so none was compared.", "The gap in r²SCAN+rVV10 is typically 20 to 30% too narrow, by our tests.", "With spin–orbit coupling a gap in r²SCAN+rVV10 is usually too narrow, so it needn't be nearer the real one than the gap without."], "values": {"formation_energy_eV_per_atom": -0.924, "energy_above_hull_meV_per_atom": 35, "cohesive_energy_eV_per_atom": 2.65, "band_gap_eV": 2.36, "gap_is_direct": true, "least_direct_gap_eV": 2.36, "density_g_per_cm3": 4.11, "volume_Å3_per_atom": 34.64, "magnetic_order": "none", "formation_energy_with_spin_orbit_eV_per_atom": -0.918, "band_gap_with_spin_orbit_eV": 2.16, "least_direct_gap_with_spin_orbit_eV": 2.16, "dimensions_of_bonding": 3, "is_polar": false, "nearest_neighbours_Å": {"Zn–Te": 2.66, "Na–Te": 3.02, "Rb–Te": 3.63}, "neighbours": {"Rb": "6 Te (2 at 3.63, 2 at 3.87 and 2 at 4.02 Å) and 2 Na at 3.91 Å", "Na": "4 Te at 3.02 Å and 1 Zn at 3.27 Å [NaTe₄ tetrahedron, angles 99 to 122°]", "Zn": "4 Te (2 at 2.66 and 2 at 2.72 Å) and 1 Na at 3.27 Å [ZnTe₄ tetrahedron, angles 94 to 120°]", "Te": "2 Zn at 2.66 and 2.72 Å (86° apart), 2 Na at 3.02 Å and 3 Rb (1 at 3.63, 1 at 3.87 and 1 at 4.02 Å)"}, "shortest_distances_of_other_pairs_Å": {"Zn–Zn": 3.65, "Na–Na": 3.94}, "lowest_mixture_of_other_formulas": [{"formula": "Na6ZnTe4", "space_group": "P6_3mc", "share_of_atoms": 0.367, "formation_energy_eV_per_atom": -1.003, "structure_is_by_analogy": true}, {"formula": "Rb2ZnTe2", "space_group": "Ibam", "share_of_atoms": 0.333, "formation_energy_eV_per_atom": -1.038, "structure_is_by_analogy": true}, {"formula": "Rb2Zn3Te4", "space_group": "Ibam", "share_of_atoms": 0.3, "formation_energy_eV_per_atom": -0.817, "structure_is_by_analogy": true}], "energy_above_that_mixture_meV_per_atom": 35}, "structure": {"cell": {"a": 9.36, "b": 12.425, "c": 7.304, "beta": 125.35}, "sites": [["Rb", "4e", 0, 0.126, 0.25], ["Na", "4e", 0, 0.7616, 0.25], ["Zn", "4e", 0, 0.4986, 0.25], ["Te", "8f", 0.1884, 0.3914, 0.1446]], "relaxed_in": "r²SCAN+rVV10", "before_relaxation": {"source": "a calculated one, made by putting other elements into a structure from the Materials Project or the Crystallography Open Database and relaxing it with the learned potential PET-OMat", "space_group": "C2/c", "cell": {"a": 9.427, "b": 12.873, "c": 7.452, "beta": 125.7}, "sites": [["Rb", "4e", 0, 0.1199, 0.25], ["Na", "4e", 0, 0.7589, 0.25], ["Zn", "4e", 0, 0.4976, 0.25], ["Te", "8f", 0.188, 0.3932, 0.1414]]}}, "notes_on_the_results": {"notes": ["Through its 4 Te, Na shares edges with 2 Na and 1 Zn, and corners with 6 Zn. Through its 4 Te, Zn shares edges with 1 Na and 2 Zn, and corners with 6 Na. That count leaves out Rb.", "No moments survive from a start with parallel spins.", "The band gap is direct, at Γ."], "on_the_method": {"known_error": "On compounds with a large volume per atom in our tests, it missed measured formation enthalpies by 0.06 eV per atom and volumes by 1.7% on average. Its competing phases and elements may have used any of our builds. Put on one zero, their energies agreed within 0.13 meV per atom in nine of ten, but about one magnetic run in fifty ended in another state."}}, "run_times": {"relaxation_and_ground_state": ["r²SCAN+rVV10 single point, 3 runs (10 atoms): from 10 s (3×3×3 k-mesh) to 32 s (105 k-points) on 4 vCPUs (Intel Xeon), summing to 65 s.", "r²SCAN+rVV10 relaxation (10 atoms, 3×3×3 k-mesh, 5 steps): 9 s on 16 vCPUs (Intel Xeon).", "r²SCAN+rVV10 single point with band energies (10 atoms, 36 k-points, bands at 72 k-points): 10 s on 16 vCPUs (Intel Xeon).", "r²SCAN+rVV10 single point with band energies (10 atoms, 36 k-points, bands at 5 k-points): 19 s on 4 vCPUs (Intel Xeon).", "r²SCAN+rVV10+SOC single point with band energies, 2 runs (10 atoms, 3×3×3 k-mesh): 11 s (bands at 10 k-points) and 16 s (with a search for the band edges over many further k-points) on 16 vCPUs (Intel Xeon).", "Together these used 18 vCPU-minutes."]}}